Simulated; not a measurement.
{"material": "amorphous Al₅₇Sr₄₃ oxide", "nominal_atomic_percent": {"Al": 24.95, "O": 56.24, "Sr": 18.82}, "how_its_cells_were_made": "The learned potential PET-MAD-S 1.6 cooled 6 melts of about 99 atoms (starting temperature 3500 to 3900 K) at 77 to 87 K/ps, with its pressure corrected to DFT's, to 45% of their starting temperature, and then to 300 K in a few ps. VASP, in r²SCAN+rVV10 without spin, then relaxed each glass's atoms and volume at 0 K. Springs kept the hot anions from pairing. So fast a quench leaves more disorder than a real glass has, and the composition may really crystallise or unmix.", "cell": "Number 6 of 6. One cell's values scatter about the glass's.", "atoms_in_the_cell": {"Al": 24, "O": 55, "Sr": 19}, "structure": {"method": "A learned potential's quench, last relaxed in r²SCAN+rVV10 by our DFT code.", "cubic_cell_side_angstrom": 11.225, "positions_angstrom": {"Al": [[0.43, 9.66, 5.18], [11.21, 2.95, 1.73], [0.62, 0.84, 7.1], [2.46, 2.88, 8.68], [8.7, 3.82, 10.69], [10.85, 8.06, 11.22], [5.91, 9.36, 0.21], [3.9, 7.01, 6.92], [9.89, 8.61, 3.11], [6.39, 1.2, 5.84], [5.48, 4.48, 2.92], [9.27, 7.66, 5.9], [7.99, 4.12, 5.02], [2.86, 8.24, 4.54], [8.0, 0.59, 10.6], [3.27, 10.46, 1.88], [1.64, 1.06, 11.1], [5.16, 1.34, 3.14], [2.94, 5.37, 8.98], [10.57, 10.98, 9.51], [9.32, 6.13, 8.78], [7.68, 10.54, 2.06], [7.01, 6.35, 7.18], [2.73, 5.18, 4.61]], "O": [[2.37, 6.72, 3.79], [4.32, 9.49, 0.9], [7.68, 4.95, 0.25], [7.34, 4.74, 6.54], [5.21, 5.73, 1.74], [9.44, 4.39, 9.17], [2.07, 10.72, 0.56], [7.69, 6.65, 8.75], [5.55, 2.83, 2.25], [1.35, 4.16, 4.77], [3.2, 5.43, 10.72], [10.21, 9.15, 6.05], [9.94, 3.48, 0.66], [4.87, 1.36, 4.91], [10.57, 9.64, 10.61], [3.94, 3.88, 8.57], [10.35, 6.97, 9.89], [1.31, 7.61, 0.08], [0.87, 0.14, 5.46], [7.06, 4.72, 3.63], [5.34, 6.35, 7.59], [10.0, 6.56, 7.14], [4.4, 10.43, 8.39], [7.61, 2.34, 5.12], [3.18, 9.42, 3.32], [5.61, 8.19, 10.21], [7.53, 7.75, 6.23], [10.48, 1.91, 2.98], [6.06, 1.88, 7.41], [0.19, 9.38, 3.48], [6.98, 9.01, 1.57], [7.03, 10.83, 5.99], [8.59, 0.37, 1.0], [6.51, 10.85, 10.62], [8.84, 10.01, 3.25], [7.73, 2.33, 10.37], [10.45, 1.84, 6.89], [0.47, 10.67, 8.17], [0.06, 1.05, 10.41], [2.8, 2.01, 10.2], [4.04, 4.27, 3.91], [3.63, 0.85, 2.47], [1.35, 1.91, 1.38], [6.54, 0.28, 2.93], [1.76, 8.75, 5.83], [8.87, 0.1, 9.15], [2.82, 7.07, 8.36], [9.65, 4.36, 4.8], [2.11, 1.77, 7.37], [4.29, 8.22, 5.65], [9.32, 7.33, 4.16], [3.18, 5.6, 6.22], [1.45, 4.36, 8.74], [1.0, 4.41, 1.84], [10.0, 7.79, 1.55]], "Sr": [[5.8, 5.84, 10.23], [8.38, 2.43, 7.93], [0.52, 5.19, 10.83], [4.97, 3.87, 6.41], [10.92, 11.0, 1.56], [3.48, 10.84, 6.35], [11.16, 4.18, 6.68], [3.18, 9.06, 9.97], [9.4, 0.62, 4.95], [1.78, 1.96, 3.97], [3.29, 3.52, 1.08], [5.06, 1.25, 9.43], [6.74, 9.46, 8.3], [0.49, 8.18, 8.0], [7.67, 6.57, 1.92], [8.06, 2.6, 2.2], [11.13, 5.69, 3.51], [3.22, 7.13, 1.47], [6.4, 9.15, 4.5]]}}, "density": {"method": "The volume that VASP's r²SCAN+rVV10 gave after the learned potential's quench.", "known_error": "It was 4% from the measured density (root mean square) in 45 oxide glasses and dense films.", "g_per_cm3": 3.75}, "thermal_conductivity": {"method": "Calculated by the harmonic theory of Allen and Feldman, in r²SCAN+rVV10 without spin, by our plane-wave PAW DFT code. That relaxed the cell's atoms again at its volume, to 0.003 eV/Å, and found its force constants by perturbation theory, at 500 eV and Γ. They were interpolated to 4×4×4 wavevectors, with the long-ranged forces of the Born charges. A mode's diffusivity sums its couplings to the others by the heat flux, and we gave that sum's delta function a Gaussian's standard deviation of 1.1 meV, which is four spacings of the lower half of the modes. The modes have Bose–Einstein statistics, and the structure is frozen at every temperature. Anharmonicity, the long free paths of sound waves, any electrons' heat and a film's interfaces are left out.", "known_error": "It usually reads low, and it failed its check on films. For about 55 bulk oxide glasses at room temperature, it gave a median 0.8 of the measured value, and 0.65 to 1.1 for eight in ten. About a quarter of those were measured as diffusivities, which we multiplied by our own heat capacities. For 19 oxide and nitride films the median was 0.8 too, but that range was 0.5 to 1.6, and it predicted the changes between one laboratory's films no better than assuming none. In–Zn and In–Ga–Zn oxides read 0.45 to 0.75, and no oxide of Hf or Zr could be checked. Other temperatures are nearly unchecked, and the cold values can be much lower still, as Si₃N₄'s was at 100 K.", "at_300_k_w_per_m_k": 0.796, "along_x_y_and_z_at_300_k_w_per_m_k": [0.776, 0.818, 0.795], "by_temperature_w_per_m_k": {"100 K": 0.436, "150 K": 0.581, "200 K": 0.679, "250 K": 0.747, "300 K": 0.796, "400 K": 0.858, "500 K": 0.893, "600 K": 0.914}}, "dielectric_response": {"method": "Perturbation theory in r²SCAN+rVV10 by our DFT code, on a shifted 2×2×2 mesh, with the ions' part from the harmonic modes at Γ. One soft mode can dominate that part in a cell.", "known_error": "These weren't themselves checked against measurements. In 356 oxide cells both constants were a median 2% above those of a method in VASP, whose static constant erred by about 25% against measured oxides. That one was 1.6 to 1.8 times too high for five of nine films with much La or Zr, and only 0.4 to 0.6 of the four highest measured constants, those of Nb₂O₅, SrTa₂O₆, LaLuO₃ and a bismuth borate.", "electronic_dielectric_constant": 2.9, "static_dielectric_constant": 10.5, "mean_born_charges_e": {"Al": 2.47, "O": -1.91, "Sr": 2.4}}, "run_times": ["r²SCAN+rVV10 relaxation, perturbation theory with a field and Allen–Feldman sums in our DFT code (98 atoms): 485 s on 16 vCPUs (AMD EPYC)."]}